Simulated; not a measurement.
{"series": "H2* → 2 H* on Al₃Ti(110)", "what_changes": "the layer that covers the face", "about": "These values are gathered from the members' own records, and the series may have further members that aren't given here. A pair of members is compared in the methods that have both. The methods disagree on it if two put it in opposite orders, each by more than any stated margin, and it's otherwise too close to tell if one is within that margin. Signs are counted likewise. A percentage is null where the mean size is within the margin. Agreement between methods doesn't show that they're right.", "quantities": [{"quantity": "the top above the free molecule, in eV", "methods_and_checks": ["Plane-wave PAW DFT. rev-vdW-DF2 made the structures and vibrations, from starts that learned potentials proposed, and r²SCAN+rVV10, optB88-vdW and RPBE are single points on those structures. optB88-vdW is close kin to rev-vdW-DF2, so their agreement shows little. RPBE has no dispersion, so it binds large fragments too weakly, to the slab and to each other. A star marks what is adsorbed. Energies are electronic, with no zero-point energy unless they say so. PET-MAD ran with D3 dispersion. A covered cell keeps its whole layer, and no barrier to getting through that is counted. Against 15 barriers of small molecules on Ru, Rh, Ir and NiAl, derived from measurements (three are those of functionals that match molecular beams, one of them RPBE), the mean absolute error was 0.41 eV (46% of the mean size) in rev-vdW-DF2, 0.50 (55%) in r²SCAN+rVV10, 0.35 (39%) in optB88-vdW and 0.16 (18%) in RPBE. On average rev-vdW-DF2 put the 7 from the gas 0.56 eV (77%) too low, the 5 splittings on the surface 0.29 eV (31%) too low and the 3 recombinations 0.28 eV (22%) too high. In rev-vdW-DF2, 29 differences between them of over 0.2 eV (0.87 on average) were 58% off, and 86% had the right sign. So rev-vdW-DF2 missed our pass mark (0.2 eV and 25%, with differences under 50% off and 85% right in sign). RPBE met it. Trends between faces are barely tested. No measured case had a halogen, a precursor or a large ligand, or was on Mo or a silicide. That check is of clean faces. Among spectators only two values were checked, water's binding among O on Ru and CO's barrier to burning among O on Rh (with 0.44 of a layer, against the measured 0.5), and the mean absolute error was 0.18 eV (20% of the mean size) in rev-vdW-DF2, 0.33 (37%) in r²SCAN+rVV10, 0.18 (21%) in optB88-vdW and 0.27 (30%) in RPBE. These are too few for a pass."], "members": [{"member": "none", "note": "The reactants are still whole on both sides of this saddle, so it only changes how they're bound. ", "rev-vdW-DF2": 0.4, "r²SCAN+rVV10": 0.41, "optB88-vdW": 0.41, "RPBE": 0.56}, {"member": "N(CH3)2*, 5 in the cell, or 3.6 a nm²", "note": "The reactants are still whole on both sides of this saddle, so it only changes how they're bound.", "rev-vdW-DF2": 0.44, "r²SCAN+rVV10": 0.44, "optB88-vdW": 0.44, "RPBE": 0.68}, {"member": "CH3*, 12 in the cell, or 8.6 a nm²", "note": "The saddle's mode hardly changes the reacting H–H distance, so it's mainly another motion, such as a turn, a slide or an approach to the slab. Its own record lists doubts. ", "r²SCAN+rVV10": 0.44, "optB88-vdW": 0.45, "RPBE": 0.74}, {"member": "Al*, 24 in the cell, or 17.1 a nm²", "rev-vdW-DF2": 0.95, "r²SCAN+rVV10": 1.02, "optB88-vdW": 0.95, "RPBE": 1.17}, {"member": "H*, 30 in the cell, or 21.4 a nm²", "note": "Its own record lists doubts. ", "r²SCAN+rVV10": 1.38, "optB88-vdW": 1.54, "RPBE": 1.73}]}]}